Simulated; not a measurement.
{"formula": "C12H14N4O8P2", "space_group": "P-1", "property": "electric field gradients and quadrupole couplings", "method": {"name": "r²SCAN+rVV10", "program": "dft", "known_error": "In our tests on 74 crystals, 83 quadrupole couplings of various elements lay typically 10% from the measured ones, and within 25% four times in five, though small ones can be far off."}, "notes": ["The gradients are for atoms at rest. Vzz is the tensor's principal value of largest size. A coupling is the size of eQVzz/h, for the isotope's tabulated quadrupole moment Q (Stone, IAEA, INDC(NDS)-0833, 2021). A site's number counts its element's sites in the structure's order.", "Our tests had no ²H, and no ¹⁴N in a molecule. Where water or a CH₃, NH₃ or NH₄ group turns, a measured coupling is an average, and can be far smaller.", "The remaining notes are on the crystal's structure and ground state.", "In a crystal of molecules, the gap in r²SCAN+rVV10 was typically 35 to 45% narrower than by G₀W₀ in our tests."], "caution": "Some of these results are doubtful; see the notes after them.", "structure": {"cell": {"a": 8.043, "b": 8.714, "c": 11.874, "alpha": 81.7, "beta": 80.69, "gamma": 78.82}, "sites": [["C", "2i", -0.0019, 0.1289, 0.223], ["C", "2i", 0.0012, 0.242, 0.4877], ["C", "2i", 0.0942, 0.4485, 0.3657], ["C", "2i", 0.1613, 0.1885, 0.5212], ["C", "2i", 0.1685, 0.1605, 0.1974], ["C", "2i", 0.2021, 0.2944, 0.124], ["C", "2i", 0.2594, 0.4048, 0.3935], ["C", "2i", 0.2926, 0.272, 0.4728], ["C", "2i", 0.3007, 0.056, 0.2452], ["C", "2i", 0.3687, 0.3194, 0.0998], ["C", "2i", 0.4597, 0.219, 0.5044], ["C", "2i", 0.4647, 0.0873, 0.2172], ["H", "2i", 0.1063, 0.817, 0.4776], ["H", "2i", 0.0626, 0.551, 0.3044], ["H", "2i", 0.102, 0.3769, 0.0866], ["H", "2i", 0.1491, 0.0342, 0.9822], ["H", "2i", 0.1648, 0.2285, 0.8241], ["H", "2i", 0.1841, 0.0858, 0.5835], ["H", "2i", 0.1948, 0.572, 0.9078], ["H", "2i", 0.2185, 0.5628, 0.626], ["H", "2i", 0.2778, 0.9509, 0.3013], ["H", "2i", 0.3312, 0.6888, 0.1865], ["H", "2i", 0.359, 0.4715, 0.355], ["H", "2i", 0.4065, 0.4193, 0.0436], ["H", "2i", 0.3844, 0.7596, 0.882], ["H", "2i", 0.4246, 0.9886, 0.7522], ["P", "2i", 0.1565, 0.7886, 0.0626], ["P", "2i", 0.3158, 0.4158, 0.7755], ["O", "2i", 0.0366, 0.1784, 0.9278], ["O", "2i", 0.1625, 0.5026, 0.8548], ["O", "2i", 0.2057, 0.7364, 0.1868], ["O", "2i", 0.2307, 0.9441, 0.0182], ["O", "2i", 0.2473, 0.6661, 0.9842], ["O", "2i", 0.2532, 0.2621, 0.7587], ["O", "2i", 0.3333, 0.5134, 0.6545], ["O", "2i", 0.4807, 0.3905, 0.8227], ["N", "2i", 0.0319, 0.6306, 0.5885], ["N", "2i", 0.1399, 0.8968, 0.7566], ["N", "2i", 0.4055, 0.8278, 0.4701], ["N", "2i", 0.4926, 0.2168, 0.1464]], "relaxed_in": "r²SCAN+rVV10", "starting_structure": "a measured one from the Crystallography Open Database"}, "values": {"sites": {"C1": {"Vzz_1e21_V_per_m2": -3.46, "asymmetry": 0.1}, "C2": {"Vzz_1e21_V_per_m2": 3.14, "asymmetry": 0.76}, "C3": {"Vzz_1e21_V_per_m2": 3.31, "asymmetry": 0.72}, "C4": {"Vzz_1e21_V_per_m2": 3.23, "asymmetry": 0.29}, "C5": {"Vzz_1e21_V_per_m2": -2.61, "asymmetry": 0.79}, "C6": {"Vzz_1e21_V_per_m2": 3.36, "asymmetry": 0.41}, "C7": {"Vzz_1e21_V_per_m2": 3.28, "asymmetry": 0.3}, "C8": {"Vzz_1e21_V_per_m2": -2.55, "asymmetry": 0.66}, "C9": {"Vzz_1e21_V_per_m2": 3.23, "asymmetry": 0.37}, "C10": {"Vzz_1e21_V_per_m2": -3.7, "asymmetry": 0.86}, "C11": {"Vzz_1e21_V_per_m2": -3.61, "asymmetry": 0.04}, "C12": {"Vzz_1e21_V_per_m2": -3.52, "asymmetry": 0.79}, "H1": {"Vzz_1e21_V_per_m2": 2.73, "asymmetry": 0.07, "isotope": "2H", "quadrupole_coupling_size_MHz": 0.189, "highest_NQR_line_MHz": 0.145}, "H2": {"Vzz_1e21_V_per_m2": 2.7, "asymmetry": 0.06, "isotope": "2H", "quadrupole_coupling_size_MHz": 0.187, "highest_NQR_line_MHz": 0.143}, "H3": {"Vzz_1e21_V_per_m2": 2.83, "asymmetry": 0.08, "isotope": "2H", "quadrupole_coupling_size_MHz": 0.196, "highest_NQR_line_MHz": 0.15}, "H4": {"Vzz_1e21_V_per_m2": 2.37, "asymmetry": 0.14, "isotope": "2H", "quadrupole_coupling_size_MHz": 0.164, "highest_NQR_line_MHz": 0.128}, "H5": {"Vzz_1e21_V_per_m2": 2.31, "asymmetry": 0.1, "isotope": "2H", "quadrupole_coupling_size_MHz": 0.16, "highest_NQR_line_MHz": 0.124}, "H6": {"Vzz_1e21_V_per_m2": 2.8, "asymmetry": 0.08, "isotope": "2H", "quadrupole_coupling_size_MHz": 0.193, "highest_NQR_line_MHz": 0.149}, "H7": {"Vzz_1e21_V_per_m2": 2.03, "asymmetry": 0.15, "isotope": "2H", "quadrupole_coupling_size_MHz": 0.14, "highest_NQR_line_MHz": 0.111}, "H8": {"Vzz_1e21_V_per_m2": 1.94, "asymmetry": 0.16, "isotope": "2H", "quadrupole_coupling_size_MHz": 0.134, "highest_NQR_line_MHz": 0.106}, "H9": {"Vzz_1e21_V_per_m2": 2.83, "asymmetry": 0.07, "isotope": "2H", "quadrupole_coupling_size_MHz": 0.195, "highest_NQR_line_MHz": 0.15}, "H10": {"Vzz_1e21_V_per_m2": 2.35, "asymmetry": 0.13, "isotope": "2H", "quadrupole_coupling_size_MHz": 0.162, "highest_NQR_line_MHz": 0.127}, "H11": {"Vzz_1e21_V_per_m2": 2.75, "asymmetry": 0.05, "isotope": "2H", "quadrupole_coupling_size_MHz": 0.19, "highest_NQR_line_MHz": 0.145}, "H12": {"Vzz_1e21_V_per_m2": 2.78, "asymmetry": 0.08, "isotope": "2H", "quadrupole_coupling_size_MHz": 0.192, "highest_NQR_line_MHz": 0.148}, "H13": {"Vzz_1e21_V_per_m2": 2.43, "asymmetry": 0.1, "isotope": "2H", "quadrupole_coupling_size_MHz": 0.168, "highest_NQR_line_MHz": 0.13}, "H14": {"Vzz_1e21_V_per_m2": 2.73, "asymmetry": 0.07, "isotope": "2H", "quadrupole_coupling_size_MHz": 0.189, "highest_NQR_line_MHz": 0.145}, "P1": {"Vzz_1e21_V_per_m2": -2.92, "asymmetry": 0.61}, "P2": {"Vzz_1e21_V_per_m2": -3.63, "asymmetry": 0.36}, "O1": {"Vzz_1e21_V_per_m2": 8.7, "asymmetry": 0.42, "isotope": "17O", "quadrupole_coupling_size_MHz": 5.38, "highest_NQR_line_MHz": 1.56}, "O2": {"Vzz_1e21_V_per_m2": 11.0, "asymmetry": 0.72, "isotope": "17O", "quadrupole_coupling_size_MHz": 6.83, "highest_NQR_line_MHz": 1.89}, "O3": {"Vzz_1e21_V_per_m2": 11.1, "asymmetry": 0.83, "isotope": "17O", "quadrupole_coupling_size_MHz": 6.87, "highest_NQR_line_MHz": 1.87}, "O4": {"Vzz_1e21_V_per_m2": 11.5, "asymmetry": 0.77, "isotope": "17O", "quadrupole_coupling_size_MHz": 7.11, "highest_NQR_line_MHz": 1.95}, "O5": {"Vzz_1e21_V_per_m2": 8.61, "asymmetry": 0.18, "isotope": "17O", "quadrupole_coupling_size_MHz": 5.33, "highest_NQR_line_MHz": 1.59}, "O6": {"Vzz_1e21_V_per_m2": 11.3, "asymmetry": 0.72, "isotope": "17O", "quadrupole_coupling_size_MHz": 7.0, "highest_NQR_line_MHz": 1.94}, "O7": {"Vzz_1e21_V_per_m2": 11.0, "asymmetry": 0.75, "isotope": "17O", "quadrupole_coupling_size_MHz": 6.84, "highest_NQR_line_MHz": 1.89}, "O8": {"Vzz_1e21_V_per_m2": 8.48, "asymmetry": 0.18, "isotope": "17O", "quadrupole_coupling_size_MHz": 5.25, "highest_NQR_line_MHz": 1.56}, "N1": {"Vzz_1e21_V_per_m2": -8.47, "asymmetry": 0.3, "Vzz_axis": "at 59° to its shortest bond (to C)", "isotope": "14N", "quadrupole_coupling_size_MHz": 4.18, "highest_NQR_line_MHz": 3.45}, "N2": {"Vzz_1e21_V_per_m2": -8.39, "asymmetry": 0.06, "Vzz_axis": "towards a neighbouring C", "isotope": "14N", "quadrupole_coupling_size_MHz": 4.15, "highest_NQR_line_MHz": 3.18}, "N3": {"Vzz_1e21_V_per_m2": -8.12, "asymmetry": 0.04, "Vzz_axis": "towards a neighbouring C", "isotope": "14N", "quadrupole_coupling_size_MHz": 4.02, "highest_NQR_line_MHz": 3.05}, "N4": {"Vzz_1e21_V_per_m2": -1.89, "asymmetry": 0.88, "Vzz_axis": "towards a neighbouring H", "isotope": "14N", "quadrupole_coupling_size_MHz": 0.935, "highest_NQR_line_MHz": 0.907}}}, "ground_state": {"method": "r²SCAN+rVV10", "program": "dft", "energy_above_hull_meV_per_atom": 218, "magnetic_order": "none"}, "notes_on_the_results": {"notes": ["By Löwdin's projections, N1's p orbital along the axis of Vzz holds 1.55 electrons, and the two across it 1.16 each on average; N2's p orbital along the axis of Vzz holds 1.50 electrons, and the two across it 1.09 each on average; N3's p orbital along the axis of Vzz holds 1.50 electrons, and the two across it 1.10 each on average. These counts move charge from anions to cations, so they compare only between sites with like neighbours, and to about 0.03 electron. In our tests such counts followed large changes of a gradient, but not always those of about 10%.", "Where the asymmetry is near 1, Vzz's sign and axis say little.", "The remaining notes are on the crystal's structure and ground state.", "Its volume ends 5% smaller than in the measured structure from which it began. The calculation leaves out thermal and zero-point expansion."]}, "run_times": {"this_property": ["r²SCAN+rVV10 single point with electric field gradients (80 atoms, 60 k-points): 58 s on 16 vCPUs (Intel Xeon).", "r²SCAN+rVV10 single point (80 atoms, 60 k-points): 52 s on 16 vCPUs (AMD EPYC).", "Together these used 29 vCPU-minutes."]}}